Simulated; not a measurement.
{"material": "amorphous SiO₂/largely crystalline HfO₂ with an oxide layer of 75% Sc and 25% Ba", "family": "dipole layers between amorphous silica and largely crystalline hafnia", "design": {"dopant": "Ba", "codopant": "Sc", "share": 75}, "added_cations_1e14_per_cm2": {"Ba": 1.81, "Sc": 5.44}, "method": "Learned potentials made this structure. NEP89 quenched the two films, and PET-MAD relaxed them, and then, with every mass set to 25 u, melted the middle of the stack at 5000 K, held it at 3200 K for 4.5 ps, cooled it to 1400 K in 9 ps and then to 100 K, and relaxed it. r²SCAN at 500 eV (PAW, Γ point, dipole correction) then relaxed it for up to 12 steps, towards 0.12 eV/Å. Atoms tagged 0 stayed where the potentials put them, and those tagged 2 moved as one body. The undoped stacks' and crystalline oxides' values were calculated beforehand in the DFT code, with the same PAW files. A threshold shift is the vacuum step of a blank, which is the same stack with a layer of HfO₂, less this stack's.", "check_against_measurements": "This method missed its check: for six elements, differences between mean shifts were 0.32 V off, where 0.25 was allowed and predicting no change gives 0.44. That supports a large change's direction, and not its size. The other quantities are unchecked. No measured shift was compared for Ba. Measured with Sc alone, in other stacks: −0.05 V for a whole film of its oxide, with fixed charge taken out (Adachi et al., ECS Transactions 11(4), 157, 2007).", "limits": "There is no silicon channel, gate metal or fixed charge, and the layer was put at the interface by hand. The potentials have no explicit long-range electrostatics. PET-MAD's energies favour large dipoles more than r²SCAN's do, so it probably exaggerates differences between layers. The slab's free faces can set its gap. The melt's height is fixed by an assumed volume for each oxide, which the added thickness mostly repeats.", "note": "This is one small glass. Its step scatters from glass to glass by 0.6 to 1.2 V, depending on the layer, so only the mean of many is a prediction. A state's shares are as the DFT code divides it among the atoms, and another division would give other shares.", "zero_of_the_shifts": "The blank only adds HfO₂ to HfO₂, which should shift nothing, yet its vacuum step lies 0.26 ± 0.05 V from that of the stack with no layer, for an unknown cause. So the zero of these shifts is unsure by about that much, and those from the blank were mostly more negative than the measured ones.", "threshold_shift_of_all_cells_V": {"mean": -0.555, "standard_error": 0.081, "cells": 128, "mean_from_the_stack_with_no_layer": -0.291}, "r2SCAN": {"vacuum_step_hafnia_less_silica_eV": -0.769, "slab_gap_eV": 4.267, "highest_filled_state_shares": {"O": 0.95, "Si": 0.0, "Hf": 0.05, "Ba": 0.0, "Sc": 0.0}, "lowest_empty_state_shares": {"O": 0.34, "Si": 0.02, "Hf": 0.18, "Ba": 0.01, "Sc": 0.45}, "threshold_shift_V": -0.648, "largest_force_left_eV_per_angstrom": 0.064, "dopants": {"Ba": {"effective_coordination_number": 6.04, "oxygen_bond_angstrom": 2.794, "share_of_its_oxygens_on_Si": 0.5, "share_of_its_oxygens_on_Hf": 0.71}, "Sc": {"effective_coordination_number": 4.81, "oxygen_bond_angstrom": 2.07, "share_of_its_oxygens_on_Si": 0.32, "share_of_its_oxygens_on_Hf": 0.79}}, "Si_O_Si_bridges": 41, "oxygens_on_one_Si": 14, "O_O_bonds": 0}, "structure_from_the_learned_potentials": {"cell_angstrom": [10.5, 10.5, 29.0], "elements": "O O O O O O Si O O O O O Si Si O O Si O O Si O O Si Si O O O Si O Si Si O O O O O Si O O O Si O O Si Si Si O Si Si Si Si Si O O Si Si O O O O O Si O O Si O O O O O O O Hf O Hf Hf O Hf Hf Hf O Hf O O O O O O O Hf Hf O Hf Hf O O O O Hf O O O Hf O O O O Hf O O O O O Hf O O O Hf Hf Hf O Hf O O O Hf Hf O O O O O O O O O O Hf Hf O O O Hf O Ba O O Ba O O Sc Sc Sc O O O Sc O O Sc O Sc O", "tags": "1101110100001111010000111111010101100110101000101111100111111001100000012111212122221221212121112122112121121112211121111222212211221222212111221111111111111111111", "positions_angstrom": [[0.16, 8.39, 15.753], [2.552, 10.121, 13.281], [5.738, 10.232, 6.293], [6.315, 3.962, 10.773], [0.29, 6.931, 18.041], [4.568, 9.02, 12.08], [6.43, 6.566, 7.522], [3.366, 6.872, 18.157], [1.25, 0.537, 7.406], [0.655, 1.933, 5.286], [3.642, 8.702, 6.731], [6.142, 5.999, 9.043], [7.712, 3.109, 13.284], [4.781, 6.213, 9.903], [10.049, 1.34, 9.101], [7.266, 9.573, 12.205], [0.728, 7.141, 7.922], [2.213, 1.963, 9.433], [9.621, 7.134, 5.376], [8.644, 1.46, 8.261], [10.139, 5.967, 7.68], [3.02, 0.403, 5.613], [4.695, 3.575, 10.682], [9.192, 1.442, 15.373], [9.657, 9.284, 13.46], [4.652, 2.059, 10.079], [0.658, 3.793, 15.023], [0.896, 2.726, 13.857], [0.461, 9.756, 5.181], [8.587, 8.594, 12.468], [0.999, 1.764, 8.443], [4.023, 4.754, 9.762], [2.16, 6.698, 7.27], [0.903, 7.263, 9.527], [9.019, 4.321, 10.639], [4.944, 6.432, 6.807], [1.363, 0.512, 5.79], [7.728, 2.46, 9.152], [1.485, 2.674, 17.848], [7.773, 0.113, 8.035], [3.533, 1.019, 9.561], [8.379, 9.39, 5.864], [5.666, 9.367, 14.378], [7.14, 9.61, 6.921], [4.124, 10.233, 6.671], [3.674, 7.267, 7.442], [5.336, 0.956, 12.865], [10.28, 2.947, 6.271], [0.484, 7.465, 11.059], [9.272, 8.864, 16.4], [3.0, 9.428, 11.881], [7.756, 3.257, 10.531], [0.377, 3.376, 12.426], [0.056, 8.493, 7.327], [9.87, 8.713, 5.874], [5.784, 9.914, 12.814], [9.596, 8.286, 11.161], [1.849, 8.176, 11.752], [4.007, 3.672, 12.113], [7.938, 2.336, 11.876], [9.248, 2.201, 16.774], [9.252, 5.818, 6.324], [8.962, 2.128, 6.809], [7.944, 7.17, 12.879], [9.879, 4.594, 12.005], [9.746, 4.379, 5.68], [3.961, 7.389, 9.037], [6.796, 8.162, 7.585], [7.65, 5.815, 6.729], [4.055, 0.388, 8.164], [0.745, 3.134, 7.586], [3.006, 10.346, 10.555], [5.179, 6.655, 22.289], [0.009, 1.339, 14.368], [8.578, 0.724, 18.196], [6.08, 7.952, 15.897], [5.178, 2.771, 23.762], [6.779, 8.08, 19.627], [3.428, 4.067, 23.392], [1.783, 0.627, 18.018], [1.679, 2.772, 23.765], [6.93, 9.318, 23.39], [10.429, 0.288, 22.004], [6.928, 2.817, 21.808], [4.859, 9.401, 16.807], [5.181, 8.023, 23.76], [5.178, 10.464, 23.814], [5.044, 4.125, 20.045], [3.427, 2.816, 21.808], [5.099, 5.478, 18.543], [3.429, 9.318, 23.39], [7.246, 9.854, 18.881], [6.926, 4.067, 23.392], [0.205, 2.77, 19.662], [4.951, 9.288, 19.714], [1.83, 4.054, 20.15], [3.429, 0.289, 22.001], [6.85, 4.509, 18.289], [8.677, 6.654, 22.29], [10.432, 8.068, 21.804], [1.726, 5.579, 16.557], [8.614, 2.036, 19.956], [10.429, 9.315, 23.391], [1.864, 1.491, 20.202], [3.43, 5.54, 22.003], [10.44, 0.838, 18.844], [3.496, 4.277, 18.054], [1.678, 6.653, 22.288], [5.238, 1.62, 20.161], [8.068, 7.904, 15.967], [8.035, 2.096, 14.48], [8.679, 8.022, 23.761], [8.678, 10.464, 23.819], [6.74, 2.992, 19.633], [3.64, 1.265, 18.239], [6.222, 7.158, 17.813], [10.43, 2.815, 21.81], [3.806, 10.131, 15.241], [1.544, 5.408, 18.675], [3.424, 2.832, 19.648], [1.911, 9.175, 18.745], [5.18, 1.404, 22.29], [3.43, 8.067, 21.806], [1.678, 5.213, 23.816], [5.178, 5.213, 23.817], [4.434, 2.648, 13.854], [1.678, 1.404, 22.292], [8.68, 2.773, 23.765], [9.458, 9.189, 17.969], [4.414, 1.45, 15.467], [8.675, 5.213, 23.818], [6.927, 5.54, 22.003], [1.66, 6.873, 20.2], [6.932, 8.068, 21.805], [1.678, 8.022, 23.759], [6.931, 0.292, 22.002], [1.68, 10.463, 23.818], [3.354, 8.144, 19.708], [10.428, 4.067, 23.394], [3.864, 4.202, 14.985], [5.155, 6.78, 20.156], [8.576, 7.237, 20.067], [8.681, 1.405, 22.293], [10.426, 5.54, 22.004], [3.048, 6.06, 13.493], [6.782, 1.734, 18.04], [5.095, 6.421, 11.481], [9.102, 5.002, 16.616], [5.637, 6.545, 14.617], [8.817, 10.427, 15.932], [5.372, 0.292, 18.444], [0.859, 9.713, 14.353], [6.472, 5.916, 12.924], [2.786, 8.196, 15.092], [0.262, 5.987, 11.849], [2.4, 2.252, 13.809], [1.862, 7.614, 16.74], [8.691, 4.49, 13.2], [10.2, 4.47, 18.784], [2.422, 3.732, 16.221], [6.3, 3.8, 13.59], [10.376, 8.058, 19.545], [1.913, 0.034, 16.091]]}, "structure_after_r2SCAN": {"cell_angstrom": [10.5, 10.5, 29.0], "elements": "O O O O O O Si O O O O O Si Si O O Si O O Si O O Si Si O O O Si O Si Si O O O O O Si O O O Si O O Si Si Si O Si Si Si Si Si O O Si Si O O O O O Si O O Si O O O O O O O Hf O Hf Hf O Hf Hf Hf O Hf O O O O O O O Hf Hf O Hf Hf O O O O Hf O O O Hf O O O O Hf O O O O O Hf O O O Hf Hf Hf O Hf O O O Hf Hf O O O O O O O O O O Hf Hf O O O Hf O Ba O O Ba O O Sc Sc Sc O O O Sc O O Sc O Sc O", "tags": "1101110100001111010000111111010101100110101000101111100111111001100000012111212122221221212121112122112121121112211121111222212211221222212111221111111111111111111", "positions_angstrom": [[0.183, 8.344, 15.672], [2.6, 10.071, 13.262], [5.738, 10.232, 6.293], [6.308, 3.976, 10.739], [0.268, 6.865, 17.974], [4.594, 9.014, 11.993], [6.43, 6.566, 7.522], [3.375, 6.799, 18.086], [1.25, 0.537, 7.406], [0.655, 1.933, 5.286], [3.642, 8.702, 6.731], [6.142, 5.999, 9.043], [7.704, 3.109, 13.249], [4.772, 6.207, 9.887], [10.049, 1.339, 9.098], [7.283, 9.582, 12.14], [0.728, 7.141, 7.922], [2.216, 1.968, 9.423], [9.621, 7.134, 5.376], [8.644, 1.46, 8.261], [10.139, 5.967, 7.68], [3.02, 0.403, 5.613], [4.694, 3.583, 10.637], [9.225, 1.423, 15.304], [9.661, 9.244, 13.395], [4.656, 2.061, 10.056], [0.696, 3.738, 14.939], [0.902, 2.7, 13.744], [0.461, 9.756, 5.181], [8.588, 8.587, 12.388], [0.999, 1.764, 8.443], [4.027, 4.749, 9.7], [2.16, 6.698, 7.27], [0.927, 7.254, 9.516], [8.987, 4.367, 10.6], [4.944, 6.432, 6.807], [1.363, 0.512, 5.79], [7.728, 2.478, 9.124], [1.475, 2.605, 17.778], [7.773, 0.113, 8.035], [3.532, 1.022, 9.556], [8.379, 9.39, 5.864], [5.672, 9.336, 14.305], [7.14, 9.61, 6.921], [4.124, 10.233, 6.671], [3.674, 7.267, 7.442], [5.357, 0.941, 12.808], [10.28, 2.947, 6.271], [0.48, 7.476, 11.034], [9.288, 8.828, 16.299], [3.021, 9.408, 11.843], [7.75, 3.277, 10.5], [0.33, 3.383, 12.349], [0.056, 8.493, 7.327], [9.87, 8.713, 5.874], [5.799, 9.898, 12.751], [9.596, 8.304, 11.078], [1.846, 8.179, 11.726], [4.005, 3.7, 12.061], [7.946, 2.353, 11.836], [9.287, 2.147, 16.723], [9.252, 5.818, 6.324], [8.962, 2.128, 6.809], [7.935, 7.158, 12.761], [9.847, 4.622, 11.968], [9.746, 4.379, 5.68], [3.961, 7.389, 9.037], [6.796, 8.162, 7.585], [7.65, 5.815, 6.729], [4.055, 0.388, 8.164], [0.745, 3.134, 7.586], [2.986, 10.351, 10.536], [5.18, 6.592, 22.214], [0.016, 1.317, 14.269], [8.59, 0.663, 18.121], [6.086, 7.916, 15.836], [5.179, 2.708, 23.688], [6.778, 8.017, 19.548], [3.429, 4.004, 23.318], [1.782, 0.563, 17.953], [1.68, 2.708, 23.69], [6.931, 9.255, 23.315], [10.43, 0.225, 21.929], [6.929, 2.754, 21.733], [4.885, 9.373, 16.742], [5.182, 7.96, 23.685], [5.179, 10.4, 23.74], [5.049, 4.067, 19.968], [3.428, 2.753, 21.733], [5.102, 5.403, 18.468], [3.43, 9.254, 23.315], [7.251, 9.777, 18.782], [6.927, 4.004, 23.318], [0.2, 2.7, 19.59], [4.955, 9.22, 19.646], [1.828, 3.984, 20.079], [3.43, 0.226, 21.926], [6.865, 4.451, 18.226], [8.678, 6.59, 22.216], [10.433, 8.004, 21.729], [1.716, 5.518, 16.508], [8.616, 1.968, 19.884], [10.43, 9.252, 23.316], [1.87, 1.419, 20.123], [3.431, 5.476, 21.928], [10.445, 0.756, 18.79], [3.5, 4.2, 17.984], [1.679, 6.59, 22.213], [5.245, 1.56, 20.086], [8.07, 7.882, 15.871], [8.059, 2.112, 14.446], [8.68, 7.959, 23.686], [8.679, 10.401, 23.744], [6.748, 2.928, 19.561], [3.639, 1.198, 18.168], [6.229, 7.089, 17.733], [10.43, 2.752, 21.736], [3.804, 10.088, 15.197], [1.53, 5.344, 18.62], [3.429, 2.767, 19.579], [1.936, 9.083, 18.613], [5.181, 1.341, 22.215], [3.431, 8.003, 21.731], [1.679, 5.15, 23.741], [5.179, 5.15, 23.742], [4.407, 2.612, 13.774], [1.68, 1.34, 22.217], [8.681, 2.709, 23.69], [9.47, 9.137, 17.87], [4.323, 1.435, 15.398], [8.676, 5.15, 23.744], [6.928, 5.476, 21.928], [1.661, 6.82, 20.121], [6.933, 8.004, 21.73], [1.679, 7.958, 23.684], [6.932, 0.228, 21.927], [1.68, 10.399, 23.743], [3.366, 8.067, 19.634], [10.429, 4.004, 23.319], [3.834, 4.147, 14.914], [5.157, 6.714, 20.077], [8.58, 7.192, 19.983], [8.682, 1.341, 22.218], [10.427, 5.476, 21.93], [3.026, 6.032, 13.464], [6.795, 1.673, 17.972], [5.057, 6.405, 11.464], [9.09, 4.996, 16.58], [5.657, 6.504, 14.568], [8.86, 10.392, 15.822], [5.378, 0.234, 18.386], [0.859, 9.695, 14.288], [6.474, 5.889, 12.866], [2.822, 8.139, 15.068], [0.237, 6.012, 11.838], [2.389, 2.203, 13.584], [1.87, 7.553, 16.702], [8.66, 4.51, 13.162], [10.199, 4.397, 18.719], [2.425, 3.671, 16.187], [6.28, 3.771, 13.545], [10.374, 8.013, 19.466], [1.895, 0.003, 16.01]]}, "run_times": ["melt and quench of 2 cells with the learned potential PET-MAD, 64 runs (163 atoms): 2,089 to 5,390 s each on 4 vCPUs (AMD EPYC, Intel Xeon).", "r²SCAN relaxation, 128 runs (163 atoms): 116 to 1,160 s each on 16 vCPUs (AMD EPYC, Intel Xeon).", "HSE06 single point, 4 runs (163 atoms): 442 to 1,558 s each on 16 vCPUs (AMD EPYC, Intel Xeon)."]}